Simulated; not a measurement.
{"formula": "V4AuZnC2", "space_group": "P-6m2", "property": "optical response and colour of a metal", "method": {"name": "r²SCAN", "program": "dft", "known_error": "In our tests on 21 metals, its reflectance near 633 nm missed the measured one by 4 percentage points in the median, but by 19 to 28 in copper, TiN and AuAl₂, and in an earlier test by 38 in VN."}, "notes": ["The spectrum is that of independent particles, without local fields or spin–orbit coupling. The free electrons' damping isn't calculated, but taken as 0.1 eV. The transitions between bands are smeared by 0.1 eV, and their lifetimes, which would smooth peaks and dips, are left out.", "A reflectance is a flat surface's at normal incidence, and the colour is that of its mirror reflection in daylight. They and ε are means over polarisations. The film is free-standing and has that mean ε, and the sunlight is AM1.5G. The sphere is far smaller than the wavelength, and a value for a range is a mean over photon energy. The dip is the lowest clear local minimum from 390 to 750 nm, and its place is only rough.", "The lowest plasmon is taken as the first energy at which ε₁ rises through zero with an ε₂ under 2, or under 5 if that zero is sharp. The strongest peak of energy loss can lie far higher. Over 8 eV ε₁ often grazes zero, so the plasmon can be many eV wide, and another zero could have counted. Its energy hasn't been tested against measurement."], "values": {"unscreened_plasma_energy_of_free_electrons_eV": 2.92, "least_unscreened_plasma_energy_over_polarisations_eV": 2.81, "polarisation_of_plasmon_and_onset": "none, as they are those of the mean ε", "lowest_plasmon_eV": 12.5, "interband_onset_eV": null, "reflectance_percent": {"450 nm": 55, "550 nm": 59, "633 nm": 58, "650 nm": 57}, "permittivity_at_633_nm": {"ε1": 5.0, "ε2": 29}, "dip_in_reflectance": {"wavelength_nm": 700, "reflectance_percent": 54}, "interband_ε2": {"0.5 eV": 71, "0.75 eV": 55, "1 eV": 45, "1.25 eV": 33, "1.5 eV": 30, "2 eV": 30, "3 eV": 14, "5 eV": 9.3}, "colour_CIELAB": {"L*": 81, "a*": 0, "b*": 4, "C*": 4}, "sunlight_absorbed_by_an_opaque_piece_percent": 41, "daylight_through_a_10_nm_film_percent": 17, "width_of_hyperbolic_range_eV": 0.0, "absorption_of_a_small_sphere_in_water_um2_per_um3": {"400 to 700 nm": 14, "700 to 1350 nm": 4.5}, "mean_interband_ε2_from_800_to_2500_nm": 45}, "structure": {"cell": {"a": 2.915, "c": 13.144}, "sites": [["V", "2g", 0, 0, 0.3359], ["V", "2h", "1/3", "2/3", 0.1717], ["Au", "1a", 0, 0, 0], ["Zn", "1d", "1/3", "2/3", 0.5], ["C", "2i", "2/3", "1/3", 0.2543]], "relaxed_in": "r²SCAN", "starting_structure": "a calculated one from the Open Quantum Materials Database"}, "ground_state": {"method": "r²SCAN", "program": "dft", "energy_above_hull_meV_per_atom": 51, "magnetic_order": "none"}, "notes_on_the_results": {"notes": ["The free electrons' plasma energy is 2.92 eV (3.0 across c and 2.8 along c). The mean ε₁ first rises through zero at 0.32 eV, but with an ε₂ of 96 that is too damped to count as a plasmon. The lowest zero that is sharp, or has little loss, is the plasmon at 12.50 eV.", "Up to 8 eV, the mean ε₂ of the transitions between bands has local peaks of 12 at 4.3 eV and 16 at 5.6 eV. It is already over 1 at 0.3 eV, the lowest energy that is looked at, so no onset is given. A clear window, in which it stays under 1 just above the plasmon, is looked for only where the plasmon lies under 5 eV.", "At 633 nm, by axis, ε is 8.9 + 31i across c and −2.8 + 25i along c. Depending on the polarisation, it reflects 57% across c and 60% along c, a contrast of 2 points by the unrounded values.", "Between 0.5 and 5 eV, a small sphere of it in water absorbs with its most prominent peak at 3.56 eV, where its cross-section for each volume is 38 μm² per μm³ and ε is −1.7 + 9.4i for the polarisation that absorbs most. The sphere's plasmon needs ε₁ near −3.5 and a small ε₂.", "From 0.38 eV to 1.01 eV, ε₁ is negative for one polarisation and positive for another, and that is the widest of several such stretches. But to count as hyperbolic it has to be larger in size than ε₂ in both, and no such range is 0.05 eV wide. Within that stretch it comes nearest at 0.76 eV, where ε is 20 + 60i across c and −7.8 + 49i along c."]}, "run_times": {"this_property": ["r²SCAN single point with independent-particle optics (8 atoms, 900 k-points, 100 bands, k·p interpolation between the k-points): 1.7 min on 4 vCPUs (AMD EPYC)."]}}